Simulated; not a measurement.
{"formula": "TeO2", "space_group": "Ima2", "property": "Seebeck coefficient against doping and temperature", "of": {"carriers": "holes"}, "method": {"name": "Boltzmann equation at a constant relaxation time, on r²SCAN's bands with spin–orbit coupling", "program": "The DFT code and BoltzTraP2 26.3.1", "known_error": "In our only tests with gaps over 1 eV in r²SCAN, on three oxides and TiCoSb, whose gaps reach 2.2 eV, it fell short of all 14 measured coefficients, typically by a third."}, "notes": ["BoltzTraP2 interpolated the bands from 422 k-points that symmetry leaves distinct, and misses further points near the edges by about 1 meV.", "Each mass is that of one parabolic band with as many holes and the same conductivity or Seebeck coefficient.", "The values without an axis are for grains of all orientations side by side.", "While one sign of carrier conducts, the coefficient depends on how the relaxation time changes with energy, and not on its length. The second set of values has scattering in proportion to the density of states, which in doped crystals missed measurements by more, nearly always falling short, and sometimes had the wrong sign.", "Doping only moves the Fermi level in the static crystal's bands, which is crude at 10²¹ per cm³. Phonon drag and polarons are left out, and whether the crystal can be so doped or so heated isn't calculated.", "The remaining notes are on the crystal's structure and ground state.", "The gap in r²SCAN is typically 20 to 30% too narrow, by our tests.", "With spin–orbit coupling a gap in r²SCAN is usually too narrow, so it needn't be nearer the real one than the gap without."], "caution": "Some of these results are doubtful; see the notes after them.", "structure": {"cell": {"a": 6.885, "b": 13.096, "c": 4.502}, "sites": [["Te", "4b", 0.25, 0.127, 0], ["Te", "4b", 0.25, 0.6437, 0.2071], ["O", "4b", 0.25, 0.5146, 0.517], ["O", "4b", 0.25, 0.7048, 0.5908], ["O", "8c", 0.0556, 0.148, 0.7104]], "relaxed_in": "r²SCAN", "starting_structure": "a calculated one from the Alexandria database"}, "values": {"net_doping_per_cm3": [1e+18, 1e+19, 1e+20, 1e+21], "seebeck_coefficient_microvolt_per_K": {"300 K": [679, 481, 286, 115], "600 K": [756, 558, 360, 167], "900 K": [791, 593, 395, 198]}, "seebeck_coefficient_with_scattering_by_density_of_states_microvolt_per_K": {"300 K": [624, 426, 232, 85], "600 K": [727, 529, 333, 157], "900 K": [784, 586, 389, 202]}, "seebeck_coefficient_by_axis_microvolt_per_K": {"a": {"300 K": [671, 473, 278, 105], "600 K": [751, 552, 355, 165], "900 K": [794, 595, 397, 204]}, "b": {"300 K": [696, 498, 305, 136], "600 K": [779, 581, 383, 188], "900 K": [809, 610, 412, 212]}, "c": {"300 K": [689, 491, 297, 123], "600 K": [759, 560, 362, 165], "900 K": [783, 584, 386, 185]}}, "conductivity_over_relaxation_time_1e18_per_ohm_m_s": {"300 K": [0.014, 0.14, 1.3, 12], "600 K": [0.011, 0.11, 1.1, 10], "900 K": [0.0099, 0.099, 0.98, 9.3]}, "conductivity_over_relaxation_time_by_axis_1e18_per_ohm_m_s": {"a": {"300 K": [0.024, 0.23, 2.3, 19], "600 K": [0.018, 0.18, 1.8, 16], "900 K": [0.016, 0.16, 1.6, 15]}, "b": {"300 K": [0.0031, 0.031, 0.3, 3.0], "600 K": [0.003, 0.03, 0.3, 3.0], "900 K": [0.0029, 0.029, 0.29, 2.9]}, "c": {"300 K": [0.014, 0.14, 1.4, 13], "600 K": [0.013, 0.13, 1.2, 12], "900 K": [0.011, 0.11, 1.1, 10]}}, "fermi_level_below_the_valence_band_top_eV": {"300 K": [-0.14, -0.08, -0.02, 0.07], "600 K": [-0.34, -0.22, -0.1, 0.04], "900 K": [-0.56, -0.38, -0.2, 0.0]}, "conductivity_mass_in_electron_masses": {"300 K": [2.1, 2.1, 2.1, 2.4], "600 K": [2.5, 2.5, 2.5, 2.8], "900 K": [2.9, 2.9, 2.9, 3.0]}, "seebeck_mass_in_electron_masses": {"300 K": [4.2, 4.2, 4.2, 4.3], "600 K": [3.8, 3.8, 3.8, 3.6], "900 K": [3.3, 3.3, 3.3, 3.1]}, "highest_power_factor_over_relaxation_time_1e10_W_per_m_K2_s": {"300 K": 17, "600 K": 29, "900 K": 36}, "doping_at_that_power_factor_per_cm3": {"300 K": 6e+20, "600 K": 9e+20, "900 K": 1e+21}, "seebeck_coefficient_at_that_power_factor_microvolt_per_K": {"300 K": 154, "600 K": 176, "900 K": 198}, "gap_of_these_bands_eV": 3.07}, "ground_state": {"method": "r²SCAN", "program": "dft", "energy_above_hull_meV_per_atom": 35, "magnetic_order": "none"}, "notes_on_the_results": {"notes": ["The bands have a gap of 3.07 eV, against a gap of 3.22 eV without spin–orbit coupling.", "Within 0.3 eV of their top, the valence bands have maxima at a point near k = (0.31, 0.5, 0.5) (2 valleys, in one spin–orbit branch) and at a point near k = (0.33, 0.5, 0.5) (2 valleys, in one spin–orbit branch, 0.05 eV lower). Here k is in the reciprocal axes of the conventional cell. Valleys with a barrier of under 15 meV between them count as one. Where the coupling parts the spins, a valley that is named for a point may lie beside it.", "The highest power factor is sought among the dopings of 10¹⁷ to 10²¹ per cm³ that give the coefficient the carriers' own sign, and leave the Fermi level within 0.5 eV of the gap. At 900 K it is still rising at one of those limits.", "The remaining notes are on the crystal's structure and ground state.", "The crystal lies 35 meV per atom above another structure of this formula, a measured one (COD 1520934) in space group P2_12_12_1.", "Another structure of this formula, a measured one (COD 1530871) in space group P4_32_12, lies 34 meV per atom below the crystal."]}, "run_times": {"this_property": ["r²SCAN+SOC single point with band energies, 4 runs (12 atoms, 48 k-points): from 22 s (bands at 56 k-points) to 33 s (bands at 42 k-points) on 16 vCPUs, summing to 1.9 min.", "BoltzTraP2, band interpolation and Boltzmann transport (12 atoms, 16 bands, 422 irreducible k-points): 24 s on 4 vCPUs (AMD EPYC).", "BoltzTraP2, band interpolation and search for valleys (12 atoms, 16 bands, 422 irreducible k-points): 16 s on 4 vCPUs (AMD EPYC).", "Together these used 34 vCPU-minutes."]}}